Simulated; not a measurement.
{"formula": "KSi2P3", "space_group": "C2/c", "property": "the gap in a hybrid whose exact exchange follows the crystal's screening at every distance", "method": {"name": "a range-separated dielectric-dependent hybrid, starting from the crystal as relaxed in r²SCAN", "program": "dft", "run_in": "DD-RSH-CAM", "in_general": "DD-RSH-CAM (Chen et al., 2018, Phys. Rev. Materials 2, 073803) has full exact exchange at short range, and at long range a share 1/ε∞, by r²SCAN. Elements beyond Ni bring spin–orbit coupling, except beside some lanthanides. Zero-point motion is omitted. On 37 semiconductors without O or Cu, at measured cells, its mean error was 0.16 eV, and plain HSE06's 0.22. Many oxides' gaps are 0.5 to 1 eV too wide. The DFT code gives the permittivity, the screening and the levels. Our own scripts fit the range, and find the band edges, taking levels between the k-mesh's points from a like hybrid of shorter range."}, "notes": ["The DFT code calculated the crystal as relaxed in r²SCAN, with no atom moved, and made its orbitals self-consistent in the dielectric-dependent hybrid DD-RSH-CAM. Here its share of exact exchange falls from 100% at short range to 14.1% at long range, and the rest is PBE's. The share is half way down when two electrons are 0.40 Å apart."], "structure": {"cell": {"a": 10.17, "b": 10.169, "c": 21.15, "beta": 96.91}, "sites": [["K", "8f", 0.0791, 0.1877, 0.0678], ["K", "8f", 0.1703, 0.4371, 0.432], ["Si", "4e", 0, 0.0605, 0.25], ["Si", "4e", 0, 0.5643, 0.25], ["Si", "8f", 0.0311, 0.1876, 0.874], ["Si", "8f", 0.2191, 0.4376, 0.6265], ["Si", "8f", 0.2481, 0.1876, 0.75], ["P", "8f", 0.0786, 0.3129, 0.5637], ["P", "8f", 0.1019, 0.4306, 0.185], ["P", "8f", 0.1155, 0.0554, 0.6838], ["P", "8f", 0.1345, 0.1942, 0.3151], ["P", "8f", 0.1487, 0.3197, 0.8162], ["P", "8f", 0.1719, 0.0624, 0.9364]], "relaxed_in": "r²SCAN", "starting_structure": "a measured one from the Crystallography Open Database"}, "values": {"band_gap_by_DD-RSH-CAM_in_eV": 1.9, "excess_of_the_least_direct_gap_over_the_band_gap_by_DD-RSH-CAM_in_eV": 0.1, "electronic_permittivity_by_r²SCAN": 7.07, "inverse_range_of_the_screening_in_Å⁻¹": 1.2}, "notes_on_the_results": {"notes": ["The share at long range is the inverse of the electronic permittivity, which by perturbation theory in r²SCAN is 7.07, the mean of the principal values 6.00, 7.60 and 7.61.", "The inverse range, μ = 1.20 Å⁻¹, is fitted to the screening, as calculated at 2450 wavevectors in the random-phase approximation on r²SCAN's bands.", "Band gap in DD-RSH-CAM, without spin–orbit coupling: 1.90 eV, indirect, from a point near k = (0.33, 0.33, 0) to Γ. At their nearest, the two edges' k-points lie 0.29 Å⁻¹ apart. The least direct gap is 2.00 eV, at Γ. Here k is in the reciprocal axes of the conventional cell."]}, "run_times": {"this_calculation": ["r²SCAN DFPT permittivity and Born charges with their ground state (48 atoms, 24 k-points, further k-points of its own for the field's response): 2.4 min on 16 vCPUs (AMD EPYC).", "RPA@r²SCAN dielectric matrix at one q-point with its ground state (48 atoms, 2 k-points, 4,529 empty bands, 100 eV screening cutoff): 10 min on 16 vCPUs (AMD EPYC).", "DD-RSH-CAM single point (48 atoms, 9 k-points): 2.7 min on 32 vCPUs (AMD EPYC).", "DD-RSH-CAM's screened stand-in single point with band energies (48 atoms, 9 k-points, bands at 6 k-points): 6.7 min on 32 vCPUs (Intel Xeon).", "Together these used 8.3 vCPU-hours."]}}